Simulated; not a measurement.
{"formula": "CrRhPdPt", "space_group": "P4mm", "property": "magnetic moments under pressure", "method": {"name": "r²SCAN, from cells of slightly less and more volume with the shape and atoms relaxed, at 0 K", "program": "dft", "known_error": "In our tests of r²SCAN on three strongly magnetic metals, the net moment's fall with pressure was within 12% of the measured one in two of them, but three times too small in YFe₂, and in 29 crystals whose d ln m/d ln V was 1 or more, another meta-GGA found no magnetic order in half, and typically differed by a factor of two in the rest."}, "notes": ["The values leave out spin–orbit coupling.", "The remaining notes are on the crystal's structure and ground state.", "r²SCAN puts the magnetic metals Cr, Fe and Co too low in energy beside many of their compounds, so one that has been made can seem unstable, most of all where that element is among its competing phases.", "r²SCAN can give a metal moments that are too large, or that the real one lacks, and can choose the wrong order."], "structure": {"cell": {"a": 2.713, "c": 7.738}, "sites": [["Cr", "1a", 0, 0, 0], ["Rh", "1b", 0.5, 0.5, 0.2292], ["Pd", "1a", 0, 0, 0.4894], ["Pt", "1b", 0.5, 0.5, 0.76]], "relaxed_in": "r²SCAN", "starting_structure": "a calculated one from the Alexandria database"}, "values": {"log_moment_slope_with_log_volume": 1.33, "hydrostatic_bulk_modulus_GPa": 210}, "ground_state": {"method": "r²SCAN", "program": "dft", "energy_above_hull_meV_per_atom": 22, "magnetic_order": "antiferromagnetic"}, "notes_on_the_results": {"notes": ["With 2% less and more volume (steps of 0.02 in ln V), and the shape and atoms relaxed, in the same magnetic order, the pressure changes by +4.42 and −3.98 GPa, which is a bulk modulus of 210 GPa. Each 1% of volume changes a by 0.31% and c by 0.37%.", "The integral of the spin density's size, which is 0.84 μB per atom, changes by −2.71% when squeezed and by +2.60% when stretched, so d ln m/d ln V is 1.33."]}, "run_times": {"this_property": ["r²SCAN relaxation in a fixed cell, 7 runs (8 atoms, 800 k-points, spin-polarised): from 15 s (2 steps) to 56 s (4 steps) on 16 vCPUs, summing to 3.4 min."]}}